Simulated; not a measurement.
{"step": "CH3CO* → CH3* + CO*", "face": "Rh(211)", "about": "Part of a network of reactions for the thermal atomic layer deposition of Rh on itself. The slab was cut from the crystal at rev-vdW-DF2's lattice (a = 3.811 Å), and is 8.4 Å thick, with its lowest 50% of atoms held. It has (111) terraces three atoms wide, between (100) steps. In rev-vdW-DF2's tests of this slab with Cl, CO and an adatom, a finer k-mesh than the energies' moved an energy of adsorption by up to 0.02 eV (1.3%), a wider cell (where the site was the same) by 0.006 eV (0.4%), and more held layers by 0.03 eV (1.7%), where the percentages are of those energies' mean size. The clean slab has no moment in rev-vdW-DF2, but r²SCAN+rVV10 has a magnetic state that is 2 meV an atom lower, which isn't used.", "method": "Plane-wave PAW DFT in our DFT code. rev-vdW-DF2 made the structures and vibrations, from starts that learned potentials proposed, and r²SCAN+rVV10, optB88-vdW and RPBE are single points on those structures. optB88-vdW is close kin to rev-vdW-DF2, so their agreement shows little, and RPBE has no dispersion, so it binds large fragments too weakly. A star marks what is adsorbed. Each fragment is alone in its cell on a clean face, where a film that grows is crowded and rough. Energies are electronic, with no zero-point energy unless they say so. The slab is Rh72, with its lowest 36 atoms held, in a cell of 1.07 nm² by 25 Å, with a dipole correction. Its k-mesh is 2×2 shifted for structures and 3×3 for energies, which are extrapolated from a Gaussian smearing of 0.2 eV. Each energy had a search for lower electronic states. rev-vdW-DF2's also tested for a magnet, and the other methods have spin only where it found one. Wavenumbers are with the slab held still, so by the reduced mass the stretch of a bond to one of its atoms is too low, by up to about half where that atom is much the lighter. Reactants and products are each at their lowest found, and apart, from runs that aren't among those timed here. Atoms count as bonded within 1.22 times the sum of their covalent radii plus 0.1 Å, and hollows of different stacking aren't told apart.", "search": "The learned potential PET-MAD began 18 scans and 40 guesses with the bonds half made, and refined the lowest, which it also tried at 24 other places. Another learned potential climbed from 32 copies of the lowest tops. DFT tried 4 of the lowest paths, and a lower one may exist. Moves between sites and conformers are taken to be faster than the step. One calculator jumped between all these structures, which is the likely cause of any warning on its trajectory's energy.", "known_errors": ["Against 15 barriers of small molecules on Ru, Rh, Ir and NiAl, derived from measurements (three are those of functionals that match molecular beams, one of them RPBE), the mean absolute error was 0.41 eV (46% of the mean size) in rev-vdW-DF2, 0.50 (55%) in r²SCAN+rVV10, 0.35 (39%) in optB88-vdW and 0.16 (18%) in RPBE. On average rev-vdW-DF2 put the 7 from the gas 0.56 eV (77%) too low, the 5 splittings on the surface 0.29 eV (31%) too low and the 3 recombinations 0.28 eV (22%) too high. In rev-vdW-DF2, 29 differences between them of over 0.2 eV (0.87 on average) were 58% off, and 86% had the right sign. So rev-vdW-DF2 missed our pass mark (0.2 eV and 25%, with differences under 50% off and 85% right in sign). RPBE met it. Trends between faces are barely tested. No measured case had a halogen, a precursor or a large ligand, or was on Mo or a silicide.", "A random 162 steps were searched again on PET-MAD alone, about three times as hard and from another seed. In rev-vdW-DF2 its top was over 0.1 eV lower (about 14% of a typical barrier) in 24, and that much higher in 11. Only 10 of the lower ones were converged saddles that lead to the products, and those were at most 0.5 eV lower.", "As a test of the program alone, VASP made r²SCAN+rVV10 single points on the same structures for 1099 steps of smaller fragments without spin. Its barriers differed from our DFT code's by a mean 0.004 eV (0.6% of their mean size), and by at most 0.03."], "outcome": "The top is a saddle that was converged on DFT's forces, with a negative curvature along its mode. DFT relaxations from its two sides gave the structures before and after it. Those could stop at 0.05 eV/Å, so either may be a shelf and no true minimum.", "top_above_the_reactants_eV": {"rev-vdW-DF2": 0.79, "r²SCAN+rVV10": 0.79, "optB88-vdW": 0.82, "RPBE": 0.85, "range": "0.06 eV, 7% of their mean size (0.03 eV without RPBE)"}, "reaction_energy_eV": {"rev-vdW-DF2": -0.61, "r²SCAN+rVV10": -0.7, "optB88-vdW": -0.56, "RPBE": -0.55, "range": "0.15 eV, 25% of their mean size (0.14 eV without RPBE)", "signs": "agree"}, "rates": {"about": "By transition-state theory, at kT/h over the highest in free energy of the top and the two sides, with no tunnelling, diffusion or count of equivalent paths. Where two fragments meet, a constant is per site, and is to be multiplied by both coverages. The adsorbate's atoms vibrate harmonically on a rigid slab, with imaginary modes and those under 50 cm⁻¹ raised to that, which understates the entropy of what is loosely bound.", "°C": [200, 300, 400], "forward": {"rev-vdW-DF2_zero_point_change_to_the_top_eV": -0.08, "rev-vdW-DF2_prefactor_over_the_top_at_300_°C_per_s": "3.8e+12", "log10_rate_constant_per_s": {"rev-vdW-DF2": [4.9, 6.3, 7.3], "r²SCAN+rVV10": [4.9, 6.3, 7.3], "optB88-vdW": [4.6, 6.1, 7.1], "RPBE": [4.3, 5.8, 6.9], "range": [0.6, 0.5, 0.4], "range_without_RPBE": [0.3, 0.2, 0.2]}}, "backward": {"rev-vdW-DF2_zero_point_change_to_the_top_eV": 0.04, "rev-vdW-DF2_prefactor_over_the_top_at_300_°C_per_s": "3.5e+12", "log10_rate_constant_per_s": {"rev-vdW-DF2": [-2.8, -0.1, 1.8], "r²SCAN+rVV10": [-3.8, -1.0, 1.0], "optB88-vdW": [-2.6, 0.0, 1.9], "RPBE": [-2.8, -0.1, 1.7], "range": [1.2, 1.0, 0.9], "range_without_RPBE": [1.2, 1.0, 0.9]}}}, "in_rev-vdW-DF2": {"apart": {"CH3CO*": "C to 1 Rh; O to 1 Rh", "CH3*": "C to 2 Rh; H to 1 Rh", "CO*": "C to 2 Rh"}, "along_the_path": {"before": {"eV_against_the_top_on_the_structures_mesh": -0.81, "parting_C1–C5_Å": 1.5, "bonded": "C to 1 Rh; O to 1 Rh"}, "top": {"eV_against_the_top_on_the_structures_mesh": 0.0, "parting_C1–C5_Å": 1.83, "bonded": "C to 1 Rh; C to 2 Rh"}, "after": {"eV_against_the_top_on_the_structures_mesh": -1.33, "parting_C1–C5_Å": 2.89, "bonded": "C to 2 Rh (×2); H to 1 Rh"}}, "at_the_top": {"bonds_to_the_slab_Å": {"C1–Rh(s)": [2.3], "C5–Rh(s)": [1.97, 2.12]}, "own_bonds_Å": {"C1–H2": 1.1, "C1–H3": 1.1, "C1–H4": 1.09, "C1–C5": 1.83, "C5–O6": 1.2}, "bader_charge_e": -0.24, "bader_charges_e": {"C1": -0.14, "H2": 0.06, "H3": 0.06, "H4": 0.06, "C5": 0.8, "O6": -1.07}, "work_function_eV": {"clean": 5.15, "with_it": 5.01}, "d_band_centre_of_the_bonded_atoms_when_clean_eV": -1.6, "largest_move_of_a_slab_atom_Å": 0.12, "wavenumbers_cm-1": "420i 62 104 145 212 277 290 341 447 797 835 1177 1366 1389 1689 2909 3020 3090", "structure_Å": "C1 0.00 0.00 2.34; H2 -0.98 -0.35 1.98; H3 0.46 -0.84 2.86; H4 -0.09 0.89 2.97; C5 1.53 0.34 1.39; O6 2.37 0.93 2.02; Rh(s) 0.05 0.53 0.10; Rh(s) 2.11 -1.21 0.06"}}, "run_times": ["a search for a fragment's poses with the learned potential PET-MAD (78 atoms): 461 s on 16 vCPUs (AMD EPYC).", "a search for a step's saddles with the learned potential PET-MAD (78 atoms): 1,886 s on 16 vCPUs (Intel Xeon).", "rev-vdW-DF2 search for a saddle and its ends in our DFT code, with the learned potential PET-MAD choosing the steps, 2 runs (78 atoms): 386 to 1,016 s each on 16 vCPUs (AMD EPYC, Intel Xeon).", "rev-vdW-DF2 relaxation of a slab in our DFT code (72 atoms): 34 s on 16 vCPUs (AMD EPYC).", "rev-vdW-DF2 single point on a slab in our DFT code, with a search for lower electronic states, 3 runs (72 to 78 atoms): 25 to 532 s each on 16 vCPUs (AMD EPYC).", "r²SCAN+rVV10 single point on a slab in our DFT code, with a search for lower electronic states, 2 runs (72 to 78 atoms): 122 to 214 s each on 16 vCPUs (AMD EPYC).", "optB88-vdW single point on a slab in our DFT code, with a search for lower electronic states, 2 runs (72 to 78 atoms): 38 to 105 s each on 16 vCPUs (AMD EPYC, Intel Xeon).", "RPBE single point on a slab in our DFT code, with a search for lower electronic states, 2 runs (72 to 78 atoms): 29 to 128 s each on 16 vCPUs (AMD EPYC, Intel Xeon).", "searches for saddles and their ends with a learned potential, and not DFT (78 atoms): 20 s on one shared H100.", "rev-vdW-DF2 force constants of an adsorbate by finite differences in our DFT code (78 atoms): 2,237 s on 16 vCPUs (Intel Xeon)."]}